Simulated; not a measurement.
{"series": "Knocking Al, kicked with any ligands of its own, off AlN(0001), with NH₂ on three in four of the top Al atoms and NH₃ on the rest, along the normal, after a modification (NH₂ replaced by Cl)", "what_changes": "the coverage, and with it the site", "about": "These values are gathered from the members' own records, and the series may have further members that aren't given here. A pair of members is compared in the methods that have both. The methods disagree on it if two put it in opposite orders, each by more than any stated margin, and it's otherwise too close to tell if one is within that margin. Signs are counted likewise. A percentage is null where the mean size is within the margin. Agreement between methods doesn't show that they're right.", "quantities": [{"quantity": "the least kick that takes it off, in eV", "methods_and_checks": ["Molecular dynamics in r²SCAN in VASP, on few k-points, with each threshold found to within 3%. Where surfaces are compared, each has one site, chosen for its few bonds to the host, and beside a foreign atom if any is. It needn't be the easiest site. A group's atoms all get the same velocity, and the threshold for a recoil of just one of them could be quite different. A sample was searched again in other functionals. Three thresholds in r²SCAN were checked against electron-beam damage. A threshold's largest part is the energy to free an atom, which was checked by 24 elements' cohesive energies, without zero-point or spin–orbit terms. In r²SCAN those are a mean of 0.36 eV (6%) off, and the differences between elements 0.51 eV (25%), of which 94% have the right sign. The three thresholds meet the marks that were set beforehand, and those differences miss theirs, of 20%. Neither check has a surface of this sort, so it's unchecked."], "members": [{"member": "none: Al(NH₂) from atom 87, with 3 bonds to N", "note": "Al(NH₂)₂ leaves. Its own record lists doubts.", "r²SCAN": 13.6}, {"member": "1 in the cell, or 1.0 per nm²: AlCl from atom 97, with 3 bonds to N", "note": "Al leaves. A weaker kick tears the group apart, so this doesn't show how strongly its leading atom is held. Its own record lists doubts.", "r²SCAN": 22.4}]}, {"quantity": "the frozen removal energy, in eV", "methods_and_checks": ["In VASP, on few k-points. The energy to take the kicked atoms far away with every atom frozen, theirs and the slab's, as single points on the r²SCAN structure. The slab and the free atoms are each neutral, and each the lowest that a few starting spins led to. The other methods start from r²SCAN's electronic states, and only rVV10 has long-range dispersion. Nothing relaxes, so it's more than a desorption energy. It can't be measured."], "members": [{"member": "none: Al(NH₂) from atom 87, with 3 bonds to N", "note": "Its own record lists doubts.", "r²SCAN": 9.73, "r²SCAN+rVV10": 10.09, "PBEsol": 9.66, "RPBE": 7.97, "HSE06": 9.56}, {"member": "1 in the cell, or 1.0 per nm²: AlCl from atom 97, with 3 bonds to N", "note": "Its own record lists doubts.", "r²SCAN": 9.75, "r²SCAN+rVV10": 10.13, "PBEsol": 9.69, "RPBE": 7.95, "HSE06": 9.59}], "agreement": {"margin": 0.1, "all methods": {"on_each_member's_sign": {"agree": 2, "disagree": 0}, "on_each_pair's_order": {"agree": 0, "disagree": 0, "too_close_to_tell": 1}}, "r²SCAN+rVV10 against r²SCAN": {"on_each_member's_sign": {"agree": 2, "disagree": 0}, "on_each_pair's_order": {"agree": 0, "disagree": 0, "too_close_to_tell": 1}, "mean_difference": 0.37, "mean_absolute_difference_as_percent_of_the_mean_size": 3.8, "mean_absolute_difference_in_changes_between_members_as_percent_of_their_mean_size": null}, "PBEsol against r²SCAN": {"on_each_member's_sign": {"agree": 2, "disagree": 0}, "on_each_pair's_order": {"agree": 0, "disagree": 0, "too_close_to_tell": 1}, "mean_difference": -0.065, "mean_absolute_difference_as_percent_of_the_mean_size": 0.7, "mean_absolute_difference_in_changes_between_members_as_percent_of_their_mean_size": null}, "RPBE against r²SCAN": {"on_each_member's_sign": {"agree": 2, "disagree": 0}, "on_each_pair's_order": {"agree": 0, "disagree": 0, "too_close_to_tell": 1}, "mean_difference": -1.78, "mean_absolute_difference_as_percent_of_the_mean_size": 18.3, "mean_absolute_difference_in_changes_between_members_as_percent_of_their_mean_size": null}, "HSE06 against r²SCAN": {"on_each_member's_sign": {"agree": 2, "disagree": 0}, "on_each_pair's_order": {"agree": 0, "disagree": 0, "too_close_to_tell": 1}, "mean_difference": -0.165, "mean_absolute_difference_as_percent_of_the_mean_size": 1.7, "mean_absolute_difference_in_changes_between_members_as_percent_of_their_mean_size": null}}}]}